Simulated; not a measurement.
{"formula": "C8H10N2O3", "space_group": "Cc", "property": "band gap", "method": {"name": "HSE06, without phonons or spin–orbit coupling, but for the values that name the coupling", "program": "dft", "known_error": ""}, "notes": ["Coordinates of k are in the reciprocal axes of the conventional cell."], "structure": {"cell": {"a": 13.727, "b": 8.477, "c": 8.012, "beta": 116.4}, "sites": [["C", "4a", 0, 0.0879, 0], ["C", "4a", 0.0083, 0.4231, 0.4257], ["C", "4a", 0.0742, 0.3137, 0.5848], ["C", "4a", 0.1081, 0.1166, 0.0255], ["C", "4a", 0.1907, 0.2035, 0.1573], ["C", "4a", 0.2494, 0.0864, 0.9702], ["C", "4a", 0.2575, 0.3986, 0.7152], ["C", "4a", 0.2822, 0.1833, 0.1209], ["H", "4a", 0.0273, 0.2691, 0.6545], ["H", "4a", 0.0578, 0.4685, 0.3612], ["H", "4a", 0.1063, 0.2143, 0.539], ["H", "4a", 0.1863, 0.2683, 0.2696], ["H", "4a", 0.2887, 0.0386, 0.8911], ["H", "4a", 0.3145, 0.4645, 0.4543], ["H", "4a", 0.3619, 0.2349, 0.1955], ["H", "4a", 0.4391, 0.1412, 0.8205], ["H", "4a", 0.4779, 0.3604, 0.6034], ["H", "4a", 0.4776, -0.023, 0.9744], ["O", "4a", 0.1437, 0.0449, 0.9099], ["O", "4a", 0.1643, 0.3972, 0.7303], ["O", "4a", 0.2712, 0.3352, 0.5898], ["N", "4a", 0.3347, 0.4792, 0.8602], ["N", "4a", 0.434, 0.4995, 0.3652]], "relaxed_in": "r²SCAN+rVV10", "starting_structure": "a measured one from the Crystallography Open Database"}, "values": {"band_gap_eV": 3.6, "gap_type": "direct", "valence_top_at": "zone-boundary point k = (1, 0, 0)", "conduction_bottom_at": "zone-boundary point k = (1, 0, 0)", "least_direct_gap_eV": 3.6, "band_gap_with_spin_orbit_eV": 3.6}, "ground_state": {"method": "r²SCAN+rVV10", "program": "dft", "energy_above_hull_meV_per_atom": 275, "band_gap_eV": 2.82, "magnetic_order": "none"}, "notes_on_the_results": {"notes": ["Spin–orbit coupling doesn't change the gap in r²SCAN on this structure, and so is taken not to change HSE06's.", "The remaining notes are on the crystal's structure and ground state.", "Its volume ends 11% smaller and its cell's b ends 9% shorter than in the measured structure from which it began. The calculation leaves out thermal and zero-point expansion."]}, "run_times": {"this_property": ["HSE06 single point with band energies (46 atoms, 3×3×3 k-mesh, bands at 5 k-points): 32 s on 16 vCPUs (AMD EPYC).", "r²SCAN single point (46 atoms, 24 k-points): 14 s on 4 vCPUs (AMD EPYC).", "r²SCAN single point (46 atoms, 96 k-points): 16 s on 16 vCPUs (AMD EPYC).", "r²SCAN single point with band energies, 2 runs (46 atoms, 24 k-points): 11 s (bands at 25 k-points) and 21 s (bands at 73 k-points) on 16 vCPUs (AMD EPYC).", "r²SCAN+SOC single point with band energies (46 atoms, 24 k-points, with a search for the band edges over many further k-points): 70 s on 16 vCPUs (AMD EPYC).", "Together these used 41 vCPU-minutes.", "Of these, the runs added for a study of the band edges with spin–orbit coupling (methods run: r²SCAN, r²SCAN+SOC) used 32 vCPU-minutes.", "A calculation may also rest on runs that weren't added for it."]}}